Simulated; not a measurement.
{"formula": "TaV2O6", "space_group": "P1", "property": "Bader charges", "method": {"name": "r²SCAN+U (U = 1 eV on V), with Bader's analysis of the density", "program": "our DFT code", "known_error": "In our tests on over 100 crystals, our DFT code's and VASP's mean charges of an element differed by 0.01 e in the median, and by about 0.3 e at most, in perchlorates, where our DFT code's match a calculation with all the electrons."}, "notes": ["Sites are numbered by element in the order of the structure's list, and are given only where an element's atoms differ by 0.05 e or more.", "A Bader charge is not an oxidation state: in a salt it's usually smaller, and in an alloy it also counts how the atoms share the space.", "Our own script averages the atoms' charges, and gives any maximum of the density on a bond between two like atoms of a non-metal or metalloid to those atoms.", "The values leave out spin–orbit coupling.", "The remaining notes are on the crystal's structure and ground state.", "In our tests on oxides, the gap in r²SCAN with a U missed measured ones by 0.5 eV on average, and was about as often too wide as too narrow.", "r²SCAN+U can choose the wrong magnetic order, or give one to a crystal that really has none."], "caution": "The crystal's structure or ground state is in some doubt; see the notes after the results.", "structure": {"cell": {"a": 3.708, "b": 5.089, "c": 6.14, "alpha": 68.16, "beta": 79.1, "gamma": 73.69}, "sites": [["Ta", "1a", 0, 0, 0], ["V", "1a", 0.3345, 0.2139, 0.3706], ["V", "1a", 0.9623, 0.6925, 0.5636], ["O", "1a", 0.1171, 0.277, 0.6828], ["O", "1a", 0.1724, 0.6302, 0.2612], ["O", "1a", 0.4692, 0.1346, 0.052], ["O", "1a", 0.4871, 0.7583, 0.5433], ["O", "1a", 0.8872, 0.1132, 0.3366], ["O", "1a", 0.9274, 0.7621, 0.8555]], "relaxed_in": "r²SCAN+U (U = 1 eV on V)", "starting_structure": "a calculated one from the Alexandria database"}, "values": {"mean_charges_e": {"Ta": 2.98, "V": 2.1, "O": -1.19}, "charges_of_unlike_sites_e": {"V1": 1.99, "V2": 2.2, "O1": -1.23, "O2": -1.21, "O3": -1.22, "O4": -1.1, "O5": -1.26, "O6": -1.14}, "mean_basin_volumes_Å3": {"Ta": 10.0, "V": 7.6, "O": 12.9}}, "ground_state": {"method": "r²SCAN+U", "program": "our DFT code", "energy_above_hull_meV_per_atom": 87, "magnetic_order": "antiferromagnetic"}, "notes_on_the_results": {"notes": ["The remaining notes are on the crystal's structure and ground state.", "Another structure of this formula, one from Alexandria in space group Pmn2_1, lies 75 meV per atom below the crystal."]}, "run_times": {"this_property": ["Our DFT code, r²SCAN+U single point with Bader charges (18 atoms, 240 k-points, spin-polarised): 65 s on 16 vCPUs (AMD EPYC)."]}}